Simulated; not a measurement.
{"formula": "Mo3NiB3", "space_group": "Cmcm", "property": "electric field gradients and quadrupole couplings", "method": {"name": "r²SCAN", "program": "our DFT code", "known_error": "In our tests on 74 crystals, 83 quadrupole couplings of various elements lay typically 10% from the measured ones, and within 25% four times in five, though small ones can be far off."}, "notes": ["The gradients are for atoms at rest. Vzz is the tensor's principal value of largest size. A coupling is the size of eQVzz/h, for the isotope's tabulated quadrupole moment Q (Stone, IAEA, INDC(NDS)-0833, 2021). A site's number counts its element's sites in the structure's order.", "The gradient at Ni is less sure than the known error says. In our repeats of gradients over 0.3 × 10²¹ V/m² that passed our other checks, our DFT code's and VASP's sizes differed by over a quarter at 17 of 48 sites of Ni and 12 of 44 of Ir, against 4% of all others."], "caution": "Some of these results are doubtful; see the notes after them.", "values": {"sites": {"Mo1": {"Vzz_1e21_V_per_m2": 2.42, "asymmetry": 0.33, "isotope": "95Mo", "quadrupole_coupling_size_MHz": 1.29, "highest_NQR_line_MHz": 0.379}, "Mo2": {"Vzz_1e21_V_per_m2": -1.24, "asymmetry": 0.37, "isotope": "95Mo", "quadrupole_coupling_size_MHz": 0.659, "highest_NQR_line_MHz": 0.193}, "Ni": {"Vzz_1e21_V_per_m2": 2.37, "asymmetry": 0.98, "isotope": "61Ni", "quadrupole_coupling_size_MHz": 9.27, "highest_NQR_line_MHz": 5.33}, "B1": {"Vzz_1e21_V_per_m2": -0.2, "asymmetry": 0.0, "Vzz_axis": "along a", "isotope": "11B", "quadrupole_coupling_size_MHz": 0.195, "highest_NQR_line_MHz": 0.097}, "B2": {"Vzz_1e21_V_per_m2": 0.5, "asymmetry": 0.64, "Vzz_axis": "towards a neighbouring B", "isotope": "11B", "quadrupole_coupling_size_MHz": 0.492, "highest_NQR_line_MHz": 0.262}}}, "structure": {"cell": {"a": 3.177, "b": 8.41, "c": 10.73}, "sites": [["Mo", "4c", 0, 0.0006, 0.25], ["Mo", "8f", 0, 0.287, 0.1086], ["Ni", "4a", 0, 0, 0], ["B", "4c", 0, 0.7064, 0.25], ["B", "8f", 0, 0.4122, 0.6039]], "relaxed_in": "r²SCAN", "starting_structure": "a calculated one from the Materials Project"}, "ground_state": {"method": "r²SCAN", "program": "our DFT code", "energy_above_hull_meV_per_atom": 0, "magnetic_order": "none"}, "notes_on_the_results": {"notes": ["By Löwdin's projections, B1's p orbital along the axis of Vzz holds 0.90 electrons, and the two across it 0.86 each on average; B2's p orbital along the axis of Vzz holds 0.82 electrons, and the two across it 0.94 each on average. These counts move charge from anions to cations, so they compare only between sites with like neighbours, and to about 0.03 electron. So small an imbalance says little about the gradient.", "At Mo1, Mo2 and Ni, a coarser mesh of k-points may change the gradient by up to a quarter, or by 0.04 × 10²¹ V/m² where it is small.", "Where the asymmetry is near 1, Vzz's sign and axis say little."]}, "run_times": {"this_property": ["Our DFT code, r²SCAN single point with electric field gradients, 2 runs (14 atoms): 8 s (648 k-points) and 10 s (1,280 k-points) on 16 vCPUs (AMD EPYC).", "Our DFT code, r²SCAN single point (14 atoms, 648 k-points): 8 s on 16 vCPUs (AMD EPYC).", "Together these used 6.9 vCPU-minutes."]}}